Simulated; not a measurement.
{"step": "SiF2CH3* → SiFCH3* + F*", "face": "tetragonal MoSi₂(110)", "about": "Part of a network of reactions for the thermal atomic layer deposition of MoSi2 on itself. The slab was cut from the crystal at rev-vdW-DF2's lattice (a = 3.215, c = 7.867 Å), and is 6.8 Å thick, with its lowest 50% of atoms held and Mo and Si outermost. In rev-vdW-DF2 its surface energy is 8% above that of the lowest face that was tried, (112), at chemical potentials midway between those of the film's equilibria with its two neighbouring solids. In rev-vdW-DF2's tests of this slab with Cl, CO and an adatom, a finer k-mesh than the energies' moved an energy of adsorption by up to 0.005 eV (0.2%), a wider cell (where the site was the same) by 0.007 eV (0.3%), and more held layers by 0.04 eV (2.1%), where the percentages are of those energies' mean size. The film is taken to be this form of the crystal, though it may grow in another, or be amorphous.", "method": "Plane-wave PAW DFT in our DFT code. rev-vdW-DF2 made the structures and vibrations, from starts that learned potentials proposed, and r²SCAN+rVV10, optB88-vdW and RPBE are single points on those structures. optB88-vdW is close kin to rev-vdW-DF2, so their agreement shows little, and RPBE has no dispersion, so it binds large fragments too weakly. A star marks what is adsorbed. Each fragment is alone in its cell on a clean face, where a film that grows is crowded and rough. Energies are electronic, with no zero-point energy unless they say so. The slab is Mo28Si56, with its lowest 42 atoms held, in a cell of 1.25 nm² by 25 Å, with a dipole correction. Its k-mesh is 2×2 shifted for structures and 3×3 for energies, which are extrapolated from a Gaussian smearing of 0.2 eV. Each energy had a search for lower electronic states. rev-vdW-DF2's also tested for a magnet, and the other methods have spin only where it found one. Wavenumbers are with the slab held still, so by the reduced mass the stretch of a bond to one of its atoms is too low, by up to about half where that atom is much the lighter. Reactants and products are each at their lowest found, and apart, from runs that aren't among those timed here. Atoms count as bonded within 1.22 times the sum of their covalent radii plus 0.1 Å, and hollows of different stacking aren't told apart.", "search": "The learned potential PET-MAD began 18 scans and 40 guesses with the bonds half made, and refined the lowest, which it also tried at 24 other places. Another learned potential climbed from 32 copies of the lowest tops. DFT tried 2 of the lowest paths, and a lower one may exist. Moves between sites and conformers are taken to be faster than the step. One calculator jumped between all these structures, which is the likely cause of any warning on its trajectory's energy.", "known_errors": ["Against 15 barriers of small molecules on Ru, Rh, Ir and NiAl, derived from measurements (three are those of functionals that match molecular beams, one of them RPBE), the mean absolute error was 0.41 eV (46% of the mean size) in rev-vdW-DF2, 0.50 (55%) in r²SCAN+rVV10, 0.35 (39%) in optB88-vdW and 0.16 (18%) in RPBE. On average rev-vdW-DF2 put the 7 from the gas 0.56 eV (77%) too low, the 5 splittings on the surface 0.29 eV (31%) too low and the 3 recombinations 0.28 eV (22%) too high. In rev-vdW-DF2, 29 differences between them of over 0.2 eV (0.87 on average) were 58% off, and 86% had the right sign. So rev-vdW-DF2 missed our pass mark (0.2 eV and 25%, with differences under 50% off and 85% right in sign). RPBE met it. Trends between faces are barely tested. No measured case had a halogen, a precursor or a large ligand, or was on Mo or a silicide.", "A random 162 steps were searched again on PET-MAD alone, about three times as hard and from another seed. In rev-vdW-DF2 its top was over 0.1 eV lower (about 14% of a typical barrier) in 24, and that much higher in 11. Only 10 of the lower ones were converged saddles that lead to the products, and those were at most 0.5 eV lower.", "As a test of the program alone, VASP made r²SCAN+rVV10 single points on the same structures for 1099 steps of smaller fragments without spin. Its barriers differed from our DFT code's by a mean 0.004 eV (0.6% of their mean size), and by at most 0.03."], "outcome": "The top is a saddle that was converged on DFT's forces, with a negative curvature along its mode. DFT relaxations from its two sides gave the structures before and after it. Those could stop at 0.05 eV/Å, so either may be a shelf and no true minimum.", "top_above_the_reactants_eV": {"rev-vdW-DF2": 0.62, "r²SCAN+rVV10": 0.69, "optB88-vdW": 0.65, "RPBE": 0.73, "range": "0.11 eV, 16% of their mean size (0.07 eV without RPBE)"}, "reaction_energy_eV": {"rev-vdW-DF2": 0.53, "r²SCAN+rVV10": 0.62, "optB88-vdW": 0.57, "RPBE": 0.6, "range": "0.09 eV, 16% of their mean size (0.09 eV without RPBE)", "signs": "agree"}, "rates": {"about": "By transition-state theory, at kT/h over the highest in free energy of the top and the two sides, with no tunnelling, diffusion or count of equivalent paths. Where two fragments meet, a constant is per site, and is to be multiplied by both coverages. The adsorbate's atoms vibrate harmonically on a rigid slab, with imaginary modes and those under 50 cm⁻¹ raised to that, which understates the entropy of what is loosely bound.", "°C": [200, 300, 400], "forward": {"rev-vdW-DF2_zero_point_change_to_the_top_eV": -0.04, "rev-vdW-DF2_prefactor_over_the_top_at_300_°C_per_s": "5.6e+12", "log10_rate_constant_per_s": {"rev-vdW-DF2": [6.5, 7.6, 8.4], "r²SCAN+rVV10": [5.7, 7.0, 7.9], "optB88-vdW": [6.2, 7.4, 8.2], "RPBE": [5.3, 6.6, 7.6], "range": [1.2, 1.0, 0.8], "range_without_RPBE": [0.8, 0.6, 0.5]}}, "backward": {"rev-vdW-DF2_zero_point_change_to_the_top_eV": 0.0, "rev-vdW-DF2_prefactor_over_the_top_at_300_°C_per_s": "2.2e+12", "log10_rate_constant_per_s": {"rev-vdW-DF2": [11.4, 11.6, 11.7], "r²SCAN+rVV10": [11.7, 11.8, 11.9], "optB88-vdW": [11.6, 11.7, 11.8], "RPBE": [11.0, 11.2, 11.4], "range": [0.7, 0.6, 0.5], "range_without_RPBE": [0.3, 0.2, 0.2]}}}, "in_rev-vdW-DF2": {"apart": {"SiF2CH3*": "Si to 1 Mo", "SiFCH3*": "Si to 1 Mo", "F*": "F to 1 Mo"}, "along_the_path": {"before": {"eV_against_the_top_on_the_structures_mesh": -0.66, "parting_Si5–F6_Å": 1.65, "bonded": "Si to 1 Mo"}, "top": {"eV_against_the_top_on_the_structures_mesh": 0.0, "parting_Si5–F6_Å": 2.73, "bonded": "Si to 1 Mo; F to 1 Si"}, "after": {"eV_against_the_top_on_the_structures_mesh": -0.02, "parting_Si5–F6_Å": 3.07, "bonded": "Si to 1 Mo; F to 1 Mo and 1 Si"}}, "at_the_top": {"bonds_to_the_slab_Å": {"Si5–Mo(s)": [2.38], "F6–Si(s)": [1.75]}, "own_bonds_Å": {"C1–H2": 1.1, "C1–H3": 1.1, "C1–H4": 1.1, "C1–Si5": 1.87, "Si5–F7": 1.63}, "bader_charge_e": -0.78, "bader_charges_e": {"C1": -0.73, "H2": 0.04, "H3": 0.03, "H4": 0.02, "Si5": 1.61, "F6": -0.87, "F7": -0.87}, "work_function_eV": {"clean": 4.45, "with_it": 4.45}, "d_band_centre_of_the_bonded_atoms_when_clean_eV": -0.11, "largest_move_of_a_slab_atom_Å": 0.19, "wavenumbers_cm-1": "41i 44 55 72 92 174 186 198 227 329 429 678 706 749 814 1222 1387 1392 2931 3007 3031", "structure_Å": "C1 0.00 0.00 3.58; H2 -0.08 -0.84 4.29; H3 0.30 0.90 4.15; H4 -0.98 0.20 3.13; Si5 1.29 -0.35 2.27; F6 -0.15 -2.60 1.74; F7 2.49 -1.02 3.16; Mo(s) 1.39 0.00 -0.08; Si(s) -0.37 -1.89 0.16"}}, "run_times": ["a search for a fragment's poses with the learned potential PET-MAD (91 atoms): 481 s on 16 vCPUs (AMD EPYC).", "a search for a step's saddles with the learned potential PET-MAD (91 atoms): 1,748 s on 16 vCPUs (AMD EPYC).", "rev-vdW-DF2 search for a saddle and its ends in our DFT code, with the learned potential PET-MAD choosing the steps, 2 runs (91 atoms): 522 to 2,963 s each on 16 vCPUs (Intel Xeon).", "rev-vdW-DF2 relaxation of a slab in our DFT code (84 atoms): 23 s on 16 vCPUs (AMD EPYC).", "rev-vdW-DF2 single point on a slab in our DFT code, with a search for lower electronic states, 3 runs (84 to 91 atoms): 23 to 649 s each on 16 vCPUs (AMD EPYC, Intel Xeon).", "r²SCAN+rVV10 single point on a slab in our DFT code, with a search for lower electronic states, 2 runs (84 to 91 atoms): 89 to 121 s each on 16 vCPUs (AMD EPYC).", "optB88-vdW single point on a slab in our DFT code, with a search for lower electronic states, 2 runs (84 to 91 atoms): 34 to 87 s each on 16 vCPUs (AMD EPYC, Intel Xeon).", "RPBE single point on a slab in our DFT code, with a search for lower electronic states, 2 runs (84 to 91 atoms): 35 to 37 s each on 16 vCPUs (AMD EPYC).", "searches for saddles and their ends with a learned potential, and not DFT (91 atoms): 35 s on one shared H100.", "rev-vdW-DF2 force constants of an adsorbate by finite differences in our DFT code, 2 runs (91 atoms): 347 to 652 s each on 16 vCPUs (Intel Xeon)."]}